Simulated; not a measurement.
{"step": "cyclo[C(CHCH2)CHCHCHCH]* → cyclo[C(CHCH)CHCHCHCH]* + H*", "face": "RuAl(110)", "about": "Part of a network of reactions for the thermal atomic layer deposition of RuAl on itself. The slab was cut from the crystal at rev-vdW-DF2's lattice (a = 2.993 Å), and is 6.3 Å thick, with its lowest 50% of atoms held and Al and Ru outermost. In rev-vdW-DF2 its surface energy is 42% above that of the lowest face that was tried, (100), at chemical potentials midway between those of the film's equilibria with its two neighbouring solids. In rev-vdW-DF2's tests of this slab with Cl, CO and an adatom, a finer k-mesh than the energies' moved an energy of adsorption by up to 0.007 eV (0.4%), a wider cell (where the site was the same) by 0.01 eV (0.6%), and more held layers by 0.05 eV (2.7%), where the percentages are of those energies' mean size. The clean slab has no moment in rev-vdW-DF2, but r²SCAN+rVV10 has a magnetic state that is 1 meV an atom lower, which isn't used.", "method": "Plane-wave PAW DFT in our DFT code. rev-vdW-DF2 made the structures and vibrations, from starts that learned potentials proposed, and r²SCAN+rVV10, optB88-vdW and RPBE are single points on those structures. optB88-vdW is close kin to rev-vdW-DF2, so their agreement shows little, and RPBE has no dispersion, so it binds large fragments too weakly. A star marks what is adsorbed. Each fragment is alone in its cell on a clean face, where a film that grows is crowded and rough. Energies are electronic, with no zero-point energy unless they say so. The slab is Al32Ru32, with its lowest 32 atoms held, in a cell of 1.01 nm² by 22.5 Å, with a dipole correction. Its k-mesh is 2×2 shifted for structures and 3×3 for energies, which are extrapolated from a Gaussian smearing of 0.2 eV. Each energy had a search for lower electronic states. rev-vdW-DF2's also tested for a magnet, and the other methods have spin only where it found one. Wavenumbers are with the slab held still, so by the reduced mass the stretch of a bond to one of its atoms is too low, by up to about half where that atom is much the lighter. Reactants and products are each at their lowest found, and apart, from runs that aren't among those timed here. Atoms count as bonded within 1.22 times the sum of their covalent radii plus 0.1 Å, and hollows of different stacking aren't told apart.", "search": "The learned potential PET-MAD began 18 scans and 40 guesses with the bonds half made, and refined the lowest, which it also tried at 24 other places. Another learned potential climbed from 32 copies of the lowest tops. DFT tried 2 of the lowest paths, and a lower one may exist. Moves between sites and conformers are taken to be faster than the step. One calculator jumped between all these structures, which is the likely cause of any warning on its trajectory's energy.", "known_errors": ["Against 15 barriers of small molecules on Ru, Rh, Ir and NiAl, derived from measurements (three are those of functionals that match molecular beams, one of them RPBE), the mean absolute error was 0.41 eV (46% of the mean size) in rev-vdW-DF2, 0.50 (55%) in r²SCAN+rVV10, 0.35 (39%) in optB88-vdW and 0.16 (18%) in RPBE. On average rev-vdW-DF2 put the 7 from the gas 0.56 eV (77%) too low, the 5 splittings on the surface 0.29 eV (31%) too low and the 3 recombinations 0.28 eV (22%) too high. In rev-vdW-DF2, 29 differences between them of over 0.2 eV (0.87 on average) were 58% off, and 86% had the right sign. So rev-vdW-DF2 missed our pass mark (0.2 eV and 25%, with differences under 50% off and 85% right in sign). RPBE met it. Trends between faces are barely tested. No measured case had a halogen, a precursor or a large ligand, or was on Mo or a silicide.", "A random 162 steps were searched again on PET-MAD alone, about three times as hard and from another seed. In rev-vdW-DF2 its top was over 0.1 eV lower (about 14% of a typical barrier) in 24, and that much higher in 11. Only 10 of the lower ones were converged saddles that lead to the products, and those were at most 0.5 eV lower.", "As a test of the program alone, VASP made r²SCAN+rVV10 single points on the same structures for 1099 steps of smaller fragments without spin. Its barriers differed from our DFT code's by a mean 0.004 eV (0.6% of their mean size), and by at most 0.03."], "outcome": "The top is a saddle that was converged on DFT's forces, with a negative curvature along its mode. DFT relaxations from its two sides gave the structures before and after it. Those could stop at 0.05 eV/Å, so either may be a shelf and no true minimum.", "top_above_the_reactants_eV": {"rev-vdW-DF2": 0.23, "r²SCAN+rVV10": 0.25, "optB88-vdW": 0.28, "RPBE": 0.26, "range": "0.05 eV, 20% of their mean size (0.05 eV without RPBE)"}, "reaction_energy_eV": {"rev-vdW-DF2": -0.21, "r²SCAN+rVV10": -0.25, "optB88-vdW": -0.18, "RPBE": -0.18, "range": "0.07 eV, 34% of their mean size (0.07 eV without RPBE)", "signs": "agree"}, "rates": {"about": "By transition-state theory, at kT/h over the highest in free energy of the top and the two sides, with no tunnelling, diffusion or count of equivalent paths. Where two fragments meet, a constant is per site, and is to be multiplied by both coverages. The adsorbate's atoms vibrate harmonically on a rigid slab, with imaginary modes and those under 50 cm⁻¹ raised to that, which understates the entropy of what is loosely bound.", "°C": [200, 300, 400], "forward": {"rev-vdW-DF2_zero_point_change_to_the_top_eV": -0.12, "rev-vdW-DF2_prefactor_over_the_top_at_300_°C_per_s": "7.9e+12", "log10_rate_constant_per_s": {"rev-vdW-DF2": [11.6, 11.9, 12.1], "r²SCAN+rVV10": [11.4, 11.8, 12.0], "optB88-vdW": [11.2, 11.5, 11.8], "RPBE": [11.3, 11.6, 11.9], "range": [0.4, 0.4, 0.3], "range_without_RPBE": [0.4, 0.4, 0.3]}}, "backward": {"rev-vdW-DF2_zero_point_change_to_the_top_eV": 0.0, "rev-vdW-DF2_prefactor_over_the_top_at_300_°C_per_s": "5.7e+12", "log10_rate_constant_per_s": {"rev-vdW-DF2": [8.0, 8.9, 9.5], "r²SCAN+rVV10": [7.4, 8.4, 9.0], "optB88-vdW": [7.9, 8.7, 9.4], "RPBE": [8.0, 8.8, 9.4], "range": [0.6, 0.5, 0.5], "range_without_RPBE": [0.6, 0.5, 0.5]}}}, "in_rev-vdW-DF2": {"apart": {"cyclo[C(CHCH2)CHCHCHCH]*": "C to 2 Ru; H to 1 Ru; C to 1 Ru (×4); C to 1 Al and 1 Ru (×2)", "cyclo[C(CHCH)CHCHCHCH]*": "C to 2 Ru; C to 1 Ru (×4); C to 1 Al; C to 1 Al and 1 Ru", "H*": "H to 2 Ru"}, "along_the_path": {"before": {"eV_against_the_top_on_the_structures_mesh": -0.24, "parting_C1–H3_Å": 1.16, "bonded": "C to 2 Ru; H to 1 Ru; C to 1 Ru (×4); C to 1 Al and 1 Ru (×2)"}, "top": {"eV_against_the_top_on_the_structures_mesh": 0.0, "parting_C1–H3_Å": 1.57, "bonded": "C to 2 Ru; H to 1 Ru; C to 1 Ru (×4); C to 1 Al; C to 1 Al and 1 Ru"}, "after": {"eV_against_the_top_on_the_structures_mesh": -0.56, "parting_C1–H3_Å": 2.98, "bonded": "C to 2 Ru; H to 2 Ru; C to 1 Ru (×4); C to 1 Al; C to 1 Al and 1 Ru"}}, "at_the_top": {"bonds_to_the_slab_Å": {"C1–Ru(s)": [2.12, 2.16], "H3–Ru(s)": [1.68], "C4–Ru(s)": [2.31], "C6–Al(s)": [2.28], "C7–Ru(s)": [2.23], "C7–Al(s)": [2.51], "C9–Ru(s)": [2.19], "C11–Ru(s)": [2.28], "C13–Ru(s)": [2.17]}, "own_bonds_Å": {"C1–C4": 1.44, "C4–C6": 1.48, "C6–C7": 1.51, "C7–C9": 1.45, "C9–C11": 1.49, "C6–C13": 1.45, "C11–C13": 1.44}, "bader_charge_e": -1.11, "bader_charges_e": {"C1": -0.29, "C4": -0.15, "C6": -0.27, "C7": -0.21, "C9": -0.13, "C11": -0.16, "C13": -0.11}, "work_function_eV": {"clean": 4.91, "with_it": 4.15}, "d_band_centre_of_the_bonded_atoms_when_clean_eV": -0.83, "largest_move_of_a_slab_atom_Å": 0.21, "wavenumbers_cm-1": "808i 98 147 182 282 305 327 362 409 453 514 533 556 575 649 740 765 767 780 787 866 892 907 928 988 1024 1060 1141 1184 1199 1224 1272 1309 1340 1361 1788 2988 3005 3058 3069 3080 3091", "structure_Å": "C1 0.00 0.00 1.73; H2 -0.67 0.51 2.43; H3 -0.57 -1.47 1.74; C4 1.40 0.12 2.06; H5 1.66 0.88 2.80; C6 2.40 -0.96 1.95; C7 2.06 -2.43 1.97; H8 1.14 -2.74 2.48; C9 3.31 -3.15 2.13; H10 3.37 -4.06 2.73; C11 4.40 -2.14 2.17; H12 5.38 -2.37 2.59; C13 3.82 -0.82 2.23; H14 4.27 0.06 2.68; Ru(s) 0.78 1.23 0.14; Ru(s) -0.92 -1.08 0.14; Al(s) 1.66 -1.23 -0.19; Ru(s) 2.53 -3.62 0.14; Ru(s) 4.24 -1.15 0.13"}}, "run_times": ["a search for a fragment's poses with the learned potential PET-MAD (78 atoms): 542 s on 16 vCPUs (Intel Xeon).", "a search for a step's saddles with the learned potential PET-MAD (78 atoms): 387 s on 16 vCPUs (AMD EPYC).", "rev-vdW-DF2 search for a saddle and its ends in our DFT code, with the learned potential PET-MAD choosing the steps (78 atoms): 352 s on 16 vCPUs (AMD EPYC).", "rev-vdW-DF2 relaxation of a slab in our DFT code (64 atoms): 22 s on 16 vCPUs (AMD EPYC).", "rev-vdW-DF2 single point on a slab in our DFT code, with a search for lower electronic states, 3 runs (64 to 78 atoms): 40 to 566 s each on 16 vCPUs (Intel Xeon).", "r²SCAN+rVV10 single point on a slab in our DFT code, with a search for lower electronic states, 2 runs (64 to 78 atoms): 60 to 178 s each on 16 vCPUs (AMD EPYC, Intel Xeon).", "optB88-vdW single point on a slab in our DFT code, with a search for lower electronic states, 2 runs (64 to 78 atoms): 32 to 61 s each on 16 vCPUs (AMD EPYC, Intel Xeon).", "RPBE single point on a slab in our DFT code, with a search for lower electronic states, 2 runs (64 to 78 atoms): 21 to 22 s each on 16 vCPUs (AMD EPYC, Intel Xeon).", "searches for saddles and their ends with a learned potential, and not DFT (78 atoms): 25 s on one shared H100.", "rev-vdW-DF2 force constants of an adsorbate by finite differences in our DFT code, 3 runs (78 atoms): 271 to 669 s each on 16 vCPUs (AMD EPYC, Intel Xeon)."]}